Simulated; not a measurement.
{"formula": "Sc3CoSb2", "space_group": "Pnma", "property": "a calculation that gave no result", "of": {"calculation": "a calculation of field gradients", "settings": {"element": "Sb", "spin_orbit": false}}, "method": {"name": "a calculation of field gradients, for the crystal as relaxed in r²SCAN", "program": "dft"}, "notes": ["The remaining notes are on the crystal's structure and ground state.", "r²SCAN puts the magnetic metals Cr, Fe and Co too low in energy beside many of their compounds, so one that has been made can seem unstable, most of all where that element is among its competing phases."], "caution": "The crystal's structure or ground state is in some doubt; see the notes after the results.", "structure": {"cell": {"a": 11.217, "b": 4.118, "c": 11.06}, "sites": [["Sc", "4c", 0.0606, 0.25, 0.1257], ["Sc", "4c", 0.2392, 0.25, 0.7885], ["Sc", "4c", 0.382, 0.25, 0.0465], ["Co", "4c", 0.1279, 0.25, 0.3519], ["Sb", "4c", 0.3093, 0.25, 0.4913], ["Sb", "4c", 0.4981, 0.25, 0.8068]], "relaxed_in": "r²SCAN", "starting_structure": "a calculated one from the Alexandria database"}, "ground_state": {"method": "r²SCAN", "program": "dft", "energy_above_hull_meV_per_atom": 55, "magnetic_order": "antiferromagnetic"}, "notes_on_the_results": {"notes": ["The electrons settled in another state when they were calculated again.", "The remaining notes are on the crystal's structure and ground state.", "DFT often gives a metal weak moments that the real one lacks, so this one's may not be real."]}, "run_times": {"this_calculation": ["r²SCAN single point with electric field gradients, 3 runs (24 atoms, 352 k-points, spin-polarised): 5.2 to 17 min each on 16 vCPUs, summing to 35 min."]}}